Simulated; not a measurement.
{"formula": "Mn2P4O13", "space_group": "C2/c", "property": "altermagnetism and spin splitting", "method": {"name": "r²SCAN+U+rVV10 (U = 1.7 eV on Mn)", "program": "dft", "known_error": "Its classing of a given order agreed with a second analysis for all 137 antiferromagnets in our tests, so it is as sure as the calculated order and structure."}, "notes": ["The remaining notes are on the crystal's structure and ground state.", "In our tests on oxides, the gap in r²SCAN with a U missed measured ones by 0.5 eV on average, and was about as often too wide as too narrow.", "r²SCAN+U+rVV10 can choose the wrong magnetic order, or give one to a crystal that really has none."], "caution": "The crystal's structure or ground state is in some doubt; see the notes after the results.", "values": {"is_altermagnet": false, "largest_spin_moment_within_a_sphere_μB": 3.31, "best_other_order_less_best_altermagnet_meV_per_magnetic_atom": -2.5}, "structure": {"cell": {"a": 12.792, "b": 6.115, "c": 14.922, "beta": 123.52}, "sites": [["Mn", "8f", 0.1654, 0.0569, 0.0928], ["P", "8f", 0.0553, 0.2332, 0.8628], ["P", "8f", 0.1637, 0.4375, 0.6485], ["O", "4e", 0, 0.8866, 0.25], ["O", "8f", 0.0604, 0.0543, 0.9356], ["O", "8f", 0.0519, 0.4013, 0.6647], ["O", "8f", 0.1689, 0.3599, 0.8944], ["O", "8f", 0.2187, 0.0377, 0.2394], ["O", "8f", 0.1705, 0.2506, 0.5853], ["O", "8f", 0.1271, 0.3569, 0.0815]], "relaxed_in": "r²SCAN+U+rVV10 (U = 1.7 eV on Mn)", "starting_structure": "a calculated one from the Materials Project"}, "ground_state": {"method": "r²SCAN+U+rVV10", "program": "dft", "energy_above_hull_meV_per_atom": 9, "magnetic_order": "antiferromagnetic"}, "notes_on_the_results": {"notes": ["In the calculated order, spins are parallel out to 3.62 Å, and opposed in all of the Mn–Mn pairs at 4.95 Å and in none at 4.98 Å. The real crystal's pattern can be another.", "It isn't an altermagnet, since a translation takes one spin's atoms to the other's, which makes the two spins' bands the same at every k-point. Of the orders that were searched, the best altermagnet lies 2.5 meV per Mn higher. That compares the best order of each sort on the structure and k-points of the search's rougher runs, and so leaves out what each gains by relaxing.", "The remaining notes are on the crystal's structure and ground state.", "The crystal's relaxation moved far from the starting structure.", "The crystal's strongest bonds, judged by their lengths, formed layers before its relaxation, and now form a three-dimensional network."]}}